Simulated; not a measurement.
{"series": "Permittivity and gap: rutile TiO₂ with 2 Al for Ti and 1 O vacancy in 16 formula units, in the lowest arrangement found, as a (110) film clamped to the lattice of an electrode", "what_changes": "the electrode", "about": "These values are gathered from the members' own records, and the series may have further members that aren't given here. A pair of members is compared in the methods that have both. The methods disagree on it if two put it in opposite orders, each by more than any stated margin, and it's otherwise too close to tell if one is within that margin. Signs are counted likewise. A percentage is null where the mean size is within the margin. Agreement between methods doesn't show that they're right.", "quantities": [{"quantity": "1000 over the static permittivity normal to the film", "methods_and_checks": ["DFT in VASP at 0 K, in small ordered cells, from structures that the learned potential PET-MAD proposed. Each functional has its own relaxations. A ferroelectric cell's permittivity is that of one frozen domain. So a dopant or strain that makes it more polar can lower it here, and yet raise it at room temperature, by bringing the Curie point nearer. No such permittivity has a check against measurements. Of the checks against measurements that bear on such cells, r²SCAN+rVV10 passed 1 and missed 4, as the members' records say. It missed the check of changes with doping and alloying. A doped cell is one arrangement in one shape of cell, either of which can decide the sign of a change. Undoped rutile TiO₂ is much too soft here. Its permittivity in r²SCAN+rVV10 is about 270 along a and 440 along c, against a measured 90 and 167 at room temperature, and 115 and 251 at 4 K (Samara and Peercy). So it probably turns polar too readily with strain or dopants. In PBEsol even the stress-free crystal distorts, by its vibration at (½, ½, ¼), which the real one doesn't."], "members": [{"member": "IrO₂", "note": "By formal charges, its ions' shifts give a polarisation in µC/cm² of 27.7 in r²SCAN+rVV10, 31.6 in PBEsol and 29.5 in the LDA. Its own record lists a doubt.", "PBEsol": 20.4, "LDA": 20.9}, {"member": "MoO₂", "note": "By formal charges, its ions' shifts give a polarisation in µC/cm² of 7.1 in r²SCAN+rVV10, 8 in PBEsol and 7.2 in the LDA. Its own record lists a doubt."}, {"member": "RuO₂", "note": "By formal charges, its ions' shifts give a polarisation in µC/cm² of 21.1 in r²SCAN+rVV10, 23.2 in PBEsol and 20.8 in the LDA. Its own record lists a doubt.", "PBEsol": 15.9, "LDA": 16.3}, {"member": "SnO₂", "note": "By formal charges, its ions' shifts give a polarisation in µC/cm² of 7.9 in r²SCAN+rVV10, 8.9 in PBEsol and 6.6 in the LDA. Its own record lists a doubt."}]}, {"quantity": "1000 over the mean static permittivity", "methods_and_checks": ["DFT in VASP at 0 K, in small ordered cells, from structures that the learned potential PET-MAD proposed. Each functional has its own relaxations. A ferroelectric cell's permittivity is that of one frozen domain. So a dopant or strain that makes it more polar can lower it here, and yet raise it at room temperature, by bringing the Curie point nearer. No such permittivity has a check against measurements. Of the checks against measurements that bear on such cells, r²SCAN+rVV10 passed 1 and missed 4, as the members' records say. It missed the check of changes with doping and alloying. A doped cell is one arrangement in one shape of cell, either of which can decide the sign of a change. Undoped rutile TiO₂ is much too soft here. Its permittivity in r²SCAN+rVV10 is about 270 along a and 440 along c, against a measured 90 and 167 at room temperature, and 115 and 251 at 4 K (Samara and Peercy). So it probably turns polar too readily with strain or dopants. In PBEsol even the stress-free crystal distorts, by its vibration at (½, ½, ¼), which the real one doesn't."], "members": [{"member": "IrO₂", "note": "By formal charges, its ions' shifts give a polarisation in µC/cm² of 27.7 in r²SCAN+rVV10, 31.6 in PBEsol and 29.5 in the LDA. Its own record lists a doubt.", "PBEsol": 15.7, "LDA": 14.6}, {"member": "MoO₂", "note": "By formal charges, its ions' shifts give a polarisation in µC/cm² of 7.1 in r²SCAN+rVV10, 8 in PBEsol and 7.2 in the LDA. Its own record lists a doubt."}, {"member": "RuO₂", "note": "By formal charges, its ions' shifts give a polarisation in µC/cm² of 21.1 in r²SCAN+rVV10, 23.2 in PBEsol and 20.8 in the LDA. Its own record lists a doubt.", "PBEsol": 14.1, "LDA": 14.1}, {"member": "SnO₂", "note": "By formal charges, its ions' shifts give a polarisation in µC/cm² of 7.9 in r²SCAN+rVV10, 8.9 in PBEsol and 6.6 in the LDA. Its own record lists a doubt.", "LDA": 7.0}]}, {"quantity": "the permittivity between fields of ±1 MV/cm normal to the film", "methods_and_checks": ["DFT in VASP at 0 K, in small ordered cells, from structures that the learned potential PET-MAD proposed. Each functional has its own relaxations. Of the checks against measurements that bear on such cells, r²SCAN+rVV10 passed none and missed 1, as the members' records say. A doped cell is one arrangement in one shape of cell, either of which can decide the sign of a change."], "members": [{"member": "IrO₂", "note": "Its own record lists a doubt.", "PBEsol": 48.7, "LDA": 47.6}, {"member": "MoO₂", "note": "Its own record lists a doubt."}, {"member": "RuO₂", "note": "Its own record lists a doubt.", "PBEsol": 63.0, "LDA": 61.5}, {"member": "SnO₂", "note": "Its own record lists a doubt."}]}, {"quantity": "the gap, in eV", "methods_and_checks": ["DFT in VASP at 0 K, in small ordered cells, from structures that the learned potential PET-MAD proposed. Each functional has its own relaxations, but for the hybrids and any G₀W₀, which are on the r²SCAN+rVV10 structures. Of the checks against measurements that bear on such cells, HSE06 passed 1 and missed none, as the members' records say. A doped cell is one arrangement in one shape of cell, either of which can decide the sign of a change."], "members": [{"member": "IrO₂", "note": "Its own record lists a doubt.", "PBEsol": 2.18, "LDA": 2.12, "HSE06": 3.71, "dielectric-dependent hybrid": 3.53}, {"member": "MoO₂", "note": "Its own record lists a doubt.", "PBEsol": 2.09, "LDA": 2.02, "HSE06": 3.62, "dielectric-dependent hybrid": 3.52}, {"member": "RuO₂", "note": "Its own record lists a doubt.", "PBEsol": 2.11, "LDA": 2.04, "HSE06": 3.66, "dielectric-dependent hybrid": 3.47}, {"member": "SnO₂", "note": "Its own record lists a doubt.", "PBEsol": 2.24, "LDA": 2.09, "HSE06": 3.7, "dielectric-dependent hybrid": 3.64}], "agreement": {"margin": 0.02, "all methods": {"on_each_member's_sign": {"agree": 4, "disagree": 0}, "on_each_pair's_order": {"agree": 3, "disagree": 2, "too_close_to_tell": 1}}}}]}